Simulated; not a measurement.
{"formula": "Ba2CuTeO6", "space_group": "C2/m", "property": "the electronic and static permittivities, Born charges and optical vibrations at Γ", "method": {"name": "the dielectric response, starting from the crystal as relaxed in r²SCAN+U (U = 3 eV on Cu)", "program": "our DFT code", "run_in": "r²SCAN+U, with HSE06's ε∞", "by_quantity": ["birefringence: HSE06, on the structure from r²SCAN+U, of the electrons alone, at long wavelengths; in size", "electronic permittivity: HSE06, on the structure from r²SCAN+U", "refractive index: HSE06, on the structure from r²SCAN+U, of the electrons alone, at long wavelengths"], "in_general": "Perturbation theory gives the electronic permittivity and, except in most magnets, the Born charges. Where it can't take the ground state's functional, another stands in. Harmonic vibrations give the ions' part. Against measurements, r²SCAN's electronic permittivity was typically 5% off (HSE06's 2%), at worst 31% high or 66% low, and the top frequency 3%. Across 120 crystals, r²SCAN's static permittivity was typically 4% off below 20, and 21% above. Our DFT code gives the electrons' response and force constants. A repeat uses VASP. Our own scripts take slopes where runs give only forces or Berry phases, impose symmetry and sum rules, find the modes, and apply Gonze and Lee's formulas."}, "caution": "Some of these results are doubtful; see the notes after them.", "values": {"electronic_permittivity": "3.93 (in HSE06, on the structure from r²SCAN+U)", "static_permittivity": 16.5, "refractive_index": "1.983 (in HSE06, on the structure from r²SCAN+U)", "birefringence": "0.097 (in HSE06, on the structure from r²SCAN+U)", "lowest_optical_vibration_at_Γ_in_cm⁻¹": "39 (in r²SCAN+U)", "highest_vibration_at_Γ_without_the_longitudinal_shift_in_cm⁻¹": "725 (in r²SCAN+U)", "highest_vibration_at_Γ_with_the_longitudinal_shift_in_cm⁻¹": 736}, "structure": {"cell": {"a": 10.282, "b": 5.731, "c": 10.147, "beta": 107.89}, "sites": [["Ba", "4i", 0.1289, 0, 0.3802], ["Ba", "4i", 0.2851, 0, 0.8524], ["Cu", "4i", 0.4051, 0, 0.215], ["Te", "2a", 0, 0, 0], ["Te", "2d", 0, 0.5, 0.5], ["O", "4i", 0.1763, 0, 0.1349], ["O", "4i", 0.3643, 0, 0.5953], ["O", "8j", 0.0625, 0.2409, 0.8983], ["O", "8j", 0.1025, 0.2717, 0.6324]], "relaxed_in": "r²SCAN+U (U = 3 eV on Cu)", "starting_structure": "a calculated one from the Open Quantum Materials Database"}, "notes_on_the_results": {"notes": ["Our DFT code calculated the vibrations at Γ and the Born charges in r²SCAN+U, from the forces and the Berry phases with atoms moved, for the relaxed crystal, in its magnetic order and averaged over that order's domains. Perturbation theory here doesn't take that functional with spin, so the electronic permittivity is HSE06's, on the same structure. The field's k-mesh was a little too coarse. So the response is corrected by half of the change that PBEsol+U shows from that mesh to a converged one, since HSE06's electronic permittivity changed by about that share in our tests. Uncorrected, its mean is 3.90. In our tests HSE06's electronic permittivity was 5% below the measured one in MnO, and 7 to 25% below PBEsol+U's in four oxides.", "Electronic permittivity ε∞, with the ions held: 3.91 along b, and from 3.75 to 4.13 in the plane of a and c, with a mean of 3.93. Well below the gap and above the vibrations, the mean gives a refractive index of 1.983, and the birefringence is 0.097.", "Born charges in e, as means over directions, with their range over an element's sites: Ba +2.79 to +2.87, Cu +2.11, Te +4.59 to +5.49, O −2.27 to −2.01.", "Static permittivity, with the ions free and the cell held: 14.3 along b, and from 15.5 to 19.8 in the plane of a and c, with a mean of 16.5. Of the 12.6 that the ions add to the mean, 1.87 comes from the vibration at 119 cm⁻¹ (kinetic energy 44% Ba, 26% Te and 25% O), 1.49 from that at 102 cm⁻¹ (71% Ba, 12% O and 11% Te) and 1.47 from that at 126 cm⁻¹ (59% Ba, 17% O and 15% Te). The lowest vibration that adds 0.1 or more is at 64 cm⁻¹ (47% Ba, 29% Te and 22% O), and adds 0.20. The polar vibrations' mean frequency, weighted by what each adds and taken over inverse squares, is 124 cm⁻¹.", "Optical vibrations at Γ, without the longitudinal shift, run from 39 to 725 cm⁻¹, and number 57. The lowest one's kinetic energy is 84% O and 12% Ba, and the highest one's 99% O. With the field that a long polar wave brings, the highest frequency in any direction is 736 cm⁻¹, and that vibration's kinetic energy is 89% O.", "For comparison, the crystal was relaxed again and calculated wholly in PBEsol, with a U of 7 eV on Cu. Its volume there is 1.1% smaller, and its space group is P-1. That gives a mean electronic permittivity of 4.84 and a static one of 17.2, with the lowest vibration at 57 cm⁻¹."], "on_the_method": {"caveats": ["Our DFT code calculated the vibrations at Γ and the Born charges in r²SCAN+U, from the forces and the Berry phases with atoms moved, for the relaxed crystal, in its magnetic order and averaged over that order's domains. Perturbation theory here doesn't take that functional with spin, so the electronic permittivity is HSE06's, on the same structure. The field's k-mesh was a little too coarse. So the response is corrected by half of the change that PBEsol+U shows from that mesh to a converged one, since HSE06's electronic permittivity changed by about that share in our tests. Uncorrected, its mean is 3.90. In our tests HSE06's electronic permittivity was 5% below the measured one in MnO, and 7 to 25% below PBEsol+U's in four oxides."]}}, "run_times": {"this_calculation": ["Our DFT code, r²SCAN+U finite-difference Γ-point phonons with their ground state (40 atoms, 32 k-points, spin-polarised): 2.5 h on 16 vCPUs (AMD EPYC).", "Our DFT code, r²SCAN+U single point with Berry-phase polarisation, 61 runs (40 atoms, 45 k-points, spin-polarised): 4.4 to 18 min each on 16 vCPUs, summing to 7.7 h.", "Our DFT code, HSE06 single point (40 atoms, 12 k-points, spin-polarised): 10 min on 16 vCPUs (AMD EPYC).", "Our DFT code, HSE06 DFPT permittivity and Born charges with their ground state (40 atoms, 12 k-points, spin-polarised): 1.7 h on 32 vCPUs (Intel Xeon).", "Our DFT code, PBEsol+U single point, 4 runs (40 atoms, spin-polarised): from 16 s (16 k-points) to 2.0 min (72 k-points) on 16 vCPUs, summing to 3.4 min.", "Our DFT code, PBEsol+U search for the lowest filling of the orbitals (40 atoms, 6 k-points, spin-polarised, light settings): 22 s on 4 vCPUs (AMD EPYC).", "Our DFT code, PBEsol+U single point with band energies, 4 runs (40 atoms, spin-polarised): from 42 s (84 k-points, bands at 29 k-points) to 2.0 min (72 k-points, bands at 53 k-points) on 16 vCPUs (AMD EPYC), summing to 4.5 min.", "Our DFT code, PBEsol+U DFPT permittivity and Born charges with their ground state (40 atoms, 12 k-points, spin-polarised): 6.1 min on 16 vCPUs (AMD EPYC).", "Our DFT code, PBEsol+U DFPT permittivity and Born charges with their ground state (40 atoms, 32 k-points, spin-polarised): 19 min on 32 vCPUs (AMD EPYC).", "Our DFT code, PBEsol+U relaxation (40 atoms, 16 k-points, spin-polarised, 12 steps): 68 s on 16 vCPUs (Intel Xeon).", "Our DFT code, PBEsol+U DFPT Γ-point phonons, permittivity and Born charges with their ground state (40 atoms, 36 k-points, 96-point k-mesh for the field's response in a reduced basis, spin-polarised): 2.0 h on 32 vCPUs (AMD EPYC).", "Together these used 299 vCPU-hours."]}}